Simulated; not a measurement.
{"material": "amorphous SiO₂/largely crystalline HfO₂ with an oxide layer of 50% Be and 50% V", "family": "dipole layers between amorphous silica and largely crystalline hafnia", "design": {"dopant": "V", "codopant": "Be", "share": 50}, "added_cations_1e14_per_cm2": {"Be": 3.63, "V": 3.63}, "method": "Learned potentials made this structure. NEP89 quenched the two films, and PET-MAD relaxed them, and then, with every mass set to 25 u, melted the middle of the stack at 5000 K, held it at 3200 K for 4.5 ps, cooled it to 1400 K in 9 ps and then to 100 K, and relaxed it. r²SCAN at 500 eV (PAW, Γ point, dipole correction) then relaxed it for up to 12 steps, towards 0.12 eV/Å. Atoms tagged 0 stayed where the potentials put them, and those tagged 2 moved as one body. The undoped stacks' and crystalline oxides' values were calculated beforehand in the DFT code, with the same PAW files. A threshold shift is the vacuum step of a blank, which is the same stack with a layer of HfO₂, less this stack's.", "check_against_measurements": "This method missed its check: for six elements, differences between mean shifts were 0.32 V off, where 0.25 was allowed and predicting no change gives 0.44. That supports a large change's direction, and not its size. The other quantities are unchecked. No measured shift was compared for Be. No measured shift was compared for V.", "limits": "There is no silicon channel, gate metal or fixed charge, and the layer was put at the interface by hand. The potentials have no explicit long-range electrostatics. PET-MAD's energies favour large dipoles more than r²SCAN's do, so it probably exaggerates differences between layers. The slab's free faces can set its gap. The melt's height is fixed by an assumed volume for each oxide, which the added thickness mostly repeats.", "note": "This is one small glass. Its step scatters from glass to glass by 0.6 to 1.2 V, depending on the layer, so only the mean of many is a prediction. A state's shares are as the DFT code divides it among the atoms, and another division would give other shares.", "zero_of_the_shifts": "The blank only adds HfO₂ to HfO₂, which should shift nothing, yet its vacuum step lies 0.26 ± 0.05 V from that of the stack with no layer, for an unknown cause. So the zero of these shifts is unsure by about that much, and those from the blank were mostly more negative than the measured ones.", "threshold_shift_of_all_cells_V": {"mean": 0.004, "standard_error": 0.084, "cells": 123, "mean_from_the_stack_with_no_layer": 0.261}, "r2SCAN": {"vacuum_step_hafnia_less_silica_eV": -0.528, "slab_gap_eV": 1.917, "highest_filled_state_shares": {"Si": 0.0, "O": 0.96, "Hf": 0.04, "V": 0.0, "Be": 0.0}, "lowest_empty_state_shares": {"Si": 0.0, "O": 0.25, "Hf": 0.03, "V": 0.71, "Be": 0.01}, "threshold_shift_V": -0.324, "largest_force_left_eV_per_angstrom": 0.048, "dopants": {"Be": {"effective_coordination_number": 2.94, "oxygen_bond_angstrom": 1.54, "share_of_its_oxygens_on_Si": 0.0, "share_of_its_oxygens_on_Hf": 0.73}, "V": {"effective_coordination_number": 3.63, "oxygen_bond_angstrom": 1.705, "share_of_its_oxygens_on_Si": 0.0, "share_of_its_oxygens_on_Hf": 0.67}}, "Si_O_Si_bridges": 48, "oxygens_on_one_Si": 1, "O_O_bonds": 0}, "structure_from_the_learned_potentials": {"cell_angstrom": [10.5, 10.5, 29.0], "elements": "Si O Si O O O O O O Si O O O O Si Si O Si O Si O O O O Si O Si Si O O Si O O Si Si Si O O O Si O Si O O O Si Si Si Si O O O O O O O O O O O Si Si O O Si O O Si O O O O O O O Hf Hf O O Hf O O O Hf O O Hf O Hf O O Hf O Hf O O Hf Hf O O Hf O O Hf O O O O Hf Hf Hf O O O O O Hf O Hf O O O O O O O O Hf Hf O O O Hf Hf Hf O O O O O O Hf Hf O V O V O O O Be O V O O O Be V Be O O Be O O O O", "tags": "0001010000110101000111100111100111110110010100100001100100011101111000111121211111212121212121111122121121212222111221222221121112212212122212221111111111111111111111", "positions_angstrom": [[9.522, 5.212, 6.56], [1.116, 10.161, 7.771], [8.882, 2.516, 6.553], [1.528, 9.873, 11.84], [2.77, 6.05, 5.728], [8.317, 2.875, 12.598], [8.828, 3.955, 5.776], [6.67, 3.954, 9.126], [2.35, 8.626, 5.846], [1.227, 9.735, 6.181], [0.357, 7.544, 12.597], [9.213, 5.431, 12.606], [7.623, 1.512, 6.286], [4.439, 8.366, 10.137], [9.323, 7.994, 6.5], [3.395, 4.43, 9.297], [2.025, 3.406, 5.465], [4.542, 7.228, 9.011], [2.175, 1.933, 7.516], [2.676, 0.375, 11.272], [8.316, 1.054, 10.889], [0.786, 1.852, 9.696], [2.43, 1.905, 11.71], [5.944, 7.46, 8.192], [6.15, 8.318, 6.812], [4.077, 10.248, 11.926], [9.395, 6.967, 12.126], [10.211, 8.054, 9.562], [2.803, 0.287, 9.658], [8.635, 5.38, 7.928], [1.447, 2.0, 6.059], [7.32, 9.174, 10.488], [6.085, 2.145, 11.078], [7.13, 8.952, 12.079], [9.279, 3.96, 11.888], [1.376, 2.856, 10.869], [1.71, 0.561, 5.338], [4.264, 3.111, 9.562], [5.72, 8.198, 12.386], [3.375, 7.465, 6.296], [9.518, 6.581, 5.718], [7.247, 1.641, 12.138], [7.717, 8.217, 6.392], [4.254, 5.768, 9.67], [3.365, 7.484, 7.921], [2.111, 4.739, 6.442], [1.503, 8.243, 11.704], [8.258, 4.146, 8.903], [6.875, 0.624, 7.453], [3.033, 4.495, 7.737], [9.944, 7.774, 8.006], [9.476, 5.959, 17.612], [0.288, 3.353, 11.944], [5.924, 9.937, 6.905], [8.842, 2.826, 8.151], [9.833, 9.585, 9.949], [4.935, 7.755, 5.841], [0.576, 4.932, 6.94], [10.242, 9.147, 5.812], [1.24, 7.869, 10.13], [8.374, 10.289, 9.899], [5.798, 2.657, 9.58], [5.98, 1.523, 8.445], [9.33, 7.045, 10.498], [4.319, 8.581, 11.717], [8.949, 4.23, 10.338], [8.286, 8.013, 12.717], [1.67, 0.915, 8.668], [10.326, 1.927, 6.182], [8.086, 10.448, 8.298], [2.079, 4.179, 10.228], [2.993, 7.774, 12.209], [4.884, 5.399, 17.834], [6.944, 10.459, 12.72], [1.472, 4.722, 23.657], [8.882, 10.088, 18.482], [8.477, 6.167, 22.127], [4.023, 6.438, 15.002], [3.503, 1.636, 17.93], [10.026, 7.088, 19.41], [7.97, 3.893, 18.503], [3.332, 4.006, 16.041], [6.72, 2.331, 21.651], [1.615, 2.324, 18.427], [1.465, 2.278, 23.595], [0.635, 10.084, 15.598], [3.22, 3.574, 23.234], [2.545, 9.638, 17.541], [6.722, 3.581, 23.238], [8.716, 8.651, 19.757], [4.975, 9.972, 23.654], [4.694, 3.4, 17.57], [10.218, 7.574, 21.636], [3.462, 0.015, 19.247], [8.53, 1.093, 19.911], [10.258, 1.033, 17.784], [7.053, 2.287, 15.452], [4.878, 0.402, 14.043], [6.725, 10.301, 21.841], [8.478, 9.979, 23.652], [6.724, 1.815, 19.43], [3.225, 5.045, 21.842], [1.712, 0.874, 19.824], [6.376, 8.562, 19.744], [10.221, 10.3, 21.83], [6.0, 4.051, 15.815], [3.22, 2.324, 21.646], [0.095, 8.545, 17.937], [4.975, 0.915, 22.132], [10.225, 8.828, 23.22], [1.472, 0.912, 22.119], [10.213, 2.328, 21.64], [6.854, 10.239, 18.734], [2.879, 3.881, 18.895], [8.404, 6.052, 20.035], [8.473, 2.286, 23.604], [4.975, 6.163, 22.131], [6.832, 6.87, 15.689], [3.226, 8.826, 23.224], [6.735, 7.579, 21.645], [3.228, 7.572, 21.642], [3.227, 10.297, 21.834], [4.969, 4.724, 23.662], [5.64, 3.589, 19.413], [4.482, 8.836, 19.433], [1.474, 7.531, 23.59], [6.339, 2.116, 17.407], [3.214, 5.782, 19.229], [10.302, 1.402, 15.904], [8.484, 7.535, 23.602], [6.724, 5.052, 21.848], [6.806, 7.297, 18.272], [8.472, 0.919, 22.125], [1.474, 6.158, 22.123], [6.582, 5.389, 19.183], [4.968, 2.281, 23.608], [0.145, 3.747, 18.419], [4.98, 7.532, 23.6], [8.474, 4.729, 23.659], [10.223, 5.045, 21.838], [5.048, 6.321, 20.104], [6.73, 8.829, 23.23], [10.22, 3.575, 23.23], [1.476, 9.972, 23.645], [1.322, 8.933, 16.663], [6.31, 2.035, 13.594], [9.321, 4.267, 17.553], [2.268, 6.207, 17.511], [1.226, 5.283, 15.137], [1.472, 2.382, 16.281], [7.543, 10.163, 15.734], [8.071, 9.122, 16.721], [2.563, 5.638, 15.906], [6.161, 5.481, 13.557], [8.512, 0.804, 15.231], [4.146, 9.171, 14.458], [7.298, 7.762, 16.857], [5.76, 5.702, 15.06], [3.481, 7.936, 14.866], [3.607, 1.662, 14.706], [2.05, 7.812, 15.567], [2.784, 2.617, 15.489], [9.018, 3.207, 16.077], [6.168, 0.333, 15.562], [1.367, 6.352, 19.953], [5.021, 0.961, 20.055]]}, "structure_after_r2SCAN": {"cell_angstrom": [10.5, 10.5, 29.0], "elements": "Si O Si O O O O O O Si O O O O Si Si O Si O Si O O O O Si O Si Si O O Si O O Si Si Si O O O Si O Si O O O Si Si Si Si O O O O O O O O O O O Si Si O O Si O O Si O O O O O O O Hf Hf O O Hf O O O Hf O O Hf O Hf O O Hf O Hf O O Hf Hf O O Hf O O Hf O O O O Hf Hf Hf O O O O O Hf O Hf O O O O O O O O Hf Hf O O O Hf Hf Hf O O O O O O Hf Hf O V O V O O O Be O V O O O Be V Be O O Be O O O O", "tags": "0001010000110101000111100111100111110110010100100001100100011101111000111121211111212121212121111122121121212222111221222221121112212212122212221111111111111111111111", "positions_angstrom": [[9.522, 5.212, 6.56], [1.116, 10.161, 7.771], [8.882, 2.516, 6.553], [1.573, 9.867, 11.834], [2.77, 6.05, 5.728], [8.372, 2.86, 12.578], [8.828, 3.955, 5.776], [6.67, 3.954, 9.126], [2.35, 8.626, 5.846], [1.227, 9.735, 6.181], [0.394, 7.545, 12.586], [9.258, 5.43, 12.605], [7.623, 1.512, 6.286], [4.433, 8.371, 10.125], [9.323, 7.994, 6.5], [3.406, 4.43, 9.293], [2.025, 3.406, 5.465], [4.542, 7.228, 9.011], [2.175, 1.933, 7.516], [2.715, 0.373, 11.263], [8.354, 1.041, 10.872], [0.79, 1.855, 9.692], [2.445, 1.9, 11.702], [5.944, 7.46, 8.192], [6.15, 8.318, 6.812], [4.124, 10.247, 11.89], [9.436, 6.963, 12.122], [10.241, 8.05, 9.558], [2.816, 0.298, 9.646], [8.635, 5.38, 7.928], [1.447, 2.0, 6.059], [7.367, 9.147, 10.455], [6.117, 2.131, 11.057], [7.162, 8.919, 12.04], [9.309, 3.969, 11.875], [1.4, 2.854, 10.858], [1.71, 0.561, 5.338], [4.27, 3.109, 9.562], [5.767, 8.142, 12.313], [3.375, 7.465, 6.296], [9.518, 6.581, 5.718], [7.289, 1.632, 12.103], [7.717, 8.217, 6.392], [4.262, 5.768, 9.668], [3.365, 7.484, 7.921], [2.111, 4.739, 6.442], [1.541, 8.237, 11.694], [8.258, 4.146, 8.903], [6.875, 0.624, 7.453], [3.033, 4.495, 7.737], [9.944, 7.774, 8.006], [9.639, 5.906, 17.447], [0.316, 3.364, 11.924], [5.924, 9.937, 6.905], [8.842, 2.826, 8.151], [9.872, 9.587, 9.937], [4.935, 7.755, 5.841], [0.576, 4.932, 6.94], [10.242, 9.147, 5.812], [1.272, 7.869, 10.12], [8.407, 10.275, 9.885], [5.803, 2.657, 9.575], [5.98, 1.523, 8.445], [9.37, 7.038, 10.493], [4.349, 8.576, 11.713], [8.96, 4.236, 10.331], [8.327, 8.011, 12.7], [1.67, 0.915, 8.668], [10.326, 1.927, 6.182], [8.086, 10.448, 8.298], [2.09, 4.18, 10.219], [3.025, 7.76, 12.198], [5.078, 5.374, 17.679], [6.961, 10.427, 12.667], [1.679, 4.689, 23.493], [9.077, 10.048, 18.334], [8.684, 6.134, 21.963], [4.198, 6.372, 14.83], [3.672, 1.606, 17.768], [10.225, 7.046, 19.257], [8.153, 3.842, 18.384], [3.516, 3.982, 15.892], [6.927, 2.298, 21.487], [1.794, 2.3, 18.297], [1.672, 2.246, 23.43], [0.862, 10.044, 15.445], [3.428, 3.541, 23.069], [2.75, 9.576, 17.382], [6.929, 3.548, 23.073], [8.924, 8.612, 19.6], [5.182, 9.94, 23.489], [4.868, 3.376, 17.44], [10.426, 7.541, 21.472], [3.669, -0.012, 19.081], [8.732, 1.054, 19.753], [10.442, 0.977, 17.617], [7.247, 2.254, 15.357], [5.016, 0.349, 14.01], [6.932, 10.268, 21.676], [8.685, 9.946, 23.487], [6.93, 1.796, 19.283], [3.432, 5.012, 21.677], [1.907, 0.818, 19.659], [6.574, 8.552, 19.587], [10.429, 10.267, 21.666], [6.207, 4.031, 15.673], [3.427, 2.291, 21.481], [0.313, 8.479, 17.771], [5.182, 0.883, 21.967], [10.432, 8.795, 23.055], [1.68, 0.88, 21.954], [10.421, 2.295, 21.476], [7.06, 10.213, 18.558], [3.068, 3.858, 18.744], [8.615, 6.009, 19.875], [8.68, 2.253, 23.439], [5.182, 6.13, 21.966], [6.99, 6.833, 15.545], [3.433, 8.793, 23.059], [6.942, 7.546, 21.481], [3.436, 7.54, 21.477], [3.434, 10.264, 21.669], [5.176, 4.692, 23.497], [5.821, 3.563, 19.269], [4.683, 8.803, 19.254], [1.682, 7.498, 23.425], [6.505, 2.09, 17.268], [3.412, 5.758, 19.079], [10.5, 1.346, 15.748], [8.692, 7.502, 23.438], [6.931, 5.019, 21.684], [7.009, 7.269, 18.13], [8.68, 0.887, 21.961], [1.681, 6.126, 21.959], [6.781, 5.36, 19.044], [5.175, 2.248, 23.443], [0.315, 3.709, 18.334], [5.187, 7.499, 23.436], [8.681, 4.696, 23.494], [10.431, 5.013, 21.673], [5.252, 6.289, 19.944], [6.937, 8.796, 23.065], [10.427, 3.542, 23.065], [1.683, 9.94, 23.48], [1.52, 8.88, 16.51], [6.391, 2.016, 13.546], [9.508, 4.217, 17.431], [2.429, 6.124, 17.358], [1.372, 5.227, 14.99], [1.624, 2.391, 16.175], [7.735, 10.118, 15.608], [8.278, 9.064, 16.569], [2.715, 5.597, 15.747], [6.356, 5.441, 13.404], [8.697, 0.758, 15.1], [4.278, 9.1, 14.332], [7.495, 7.717, 16.713], [5.935, 5.658, 14.907], [3.639, 7.848, 14.721], [3.731, 1.61, 14.635], [2.224, 7.729, 15.422], [2.938, 2.603, 15.393], [9.2, 3.161, 15.965], [6.349, 0.273, 15.478], [1.569, 6.324, 19.794], [5.23, 0.925, 19.888]]}, "run_times": ["melt and quench of 2 cells with the learned potential PET-MAD, 64 runs (166 atoms): 1,975 to 5,824 s each on 4 vCPUs (AMD EPYC, Intel Xeon).", "r²SCAN relaxation, 127 runs (166 atoms): 112 to 1,187 s each on 16 vCPUs (AMD EPYC, Intel Xeon).", "HSE06 single point, 4 runs (166 atoms): 580 to 856 s each on 16 vCPUs (AMD EPYC, Intel Xeon)."]}